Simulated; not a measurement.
{"defect": "a vacancy of O", "passivant": "2 F", "place": "1.0 Å into the β-Ga₂O₃ from interface 1, β-Ga₂O₃(-201) under amorphous SiO₂", "stack": "amorphous SiO₂ on β-Ga₂O₃(-201)", "series": ["the passivants of one O vacancy (at O124, a vacancy of O) in a stack of amorphous SiO₂ on β-Ga₂O₃(-201), by the passivant"], "model": "The clean cell has 249 atoms and is 10.6 × 10.6 Å in the plane. It repeats 14 Å of β-Ga₂O₃ and 13 Å of amorphous SiO₂, with no vacuum. The periodic stack has 14 Å of β-Ga₂O₃(-201), at its own lattice, and 13 Å of amorphous SiO₂, with two abrupt interfaces and no hydrogen. The glass was melted and quenched between the crystal's faces, with springs to keep the crystal whole, on the learned potential NEP89, and then annealed on the learned potential PET-MAD, while a restraint kept the layers from polarising along the normal. This one was chosen from 8 that r²SCAN relaxed, by their energies, gaps, built-in fields and odd coordinations. r²SCAN aged it by keeping whichever of 210 local disturbances lowered it, and relaxed its atoms and its period. In r²SCAN its highest filled orbital is a tail state, mostly on one O atom. It is one model of many possible local structures. In HSE06 the clean stack has filled states on O up to 0.4 eV over the crystal's valence edge, which can take a hole from a defect.", "method": "Plane-wave PAW DFT in our DFT code, with waves that fade out about a cutoff of 510 eV and end at 561, the one k-point (¼, ¼, ¼) and 0.01 eV of Gaussian smearing. The meta-GGA r²SCAN and the screened hybrid HSE06 each relaxed all the atoms, at a fixed lattice. The learned potential PET-MAD, which knows no charge, relaxed 52 starts of the bare defect and 58 with the passivant, and proposed their forms. Rough neutral single points, and then the relaxed states' orbitals, suggested which charges could be stable with the Fermi level between about -0.9 and 5.8 eV on HSE06's scale below. No charge past ±4 was tried, nor past ±2 in a cell that differs from the clean one only by an O atom or an added H. r²SCAN relaxed the likeliest forms, and any that were built by rule, with the charge +2, +1 or 0 when bare and +2, +1 or 0 with the passivant. In each charge that the bare defect or the passivated one held, it also relaxed any new form among the lowest two that another learned potential found from those forms and 32 or more distortions. For the bare and the passivated defect that search had two rounds, whose starts and forms are counted together, repeats included. The second had more and other distortions, and handed up to twice as many forms to r²SCAN. In the end, in the model of the images, one Gaussian and its dipole were replaced, unless that gave a lower energy, by three Gaussian charges of either sign, at the defect's centre and 4 Å above and below it, which add up to its own and are fitted to the far atoms' potential. The forms were then ranked again. HSE06 relaxed the lowest of them, and further starts. Each charge's lowest state was then solved again with a free spin and a search for lower electronic states. A charge counts only if it stays at the defect, and its periodic images are removed by this study's own solution of Komsa and Pasquarello's model for layered dielectrics. The single points are only of the charges that HSE06 holds. So small a cell can't show a shallow level. A layer's band edges are calculated apart, in the same functional on a k-mesh, and lined up by the potential at its inner atoms. They are the bulk material's, and lack a thin layer's confinement, though a monolayer's are those of the lone sheet. A crystal's have r²SCAN's shift from spin–orbit coupling, which nothing else has, and a glass's lie in the tails of its bands. No energy has vibrations or temperature.", "known_errors": "Against 10 measured activation energies of H₂'s reaction with dangling bonds and of the H's loss, with zero-point terms, HSE06 was 0.35 eV off on average (16% of their size). That missed our marks, but beat predicting no change between like cases. The others' mean misses were: HISS 0.36 eV (17%), r²SCAN 0.39 eV (18%). At the Si and Ge of a channel, its barriers counted from H₂ in the gas were on average 0.33 eV too low (21%), and its energies to free an H atom 0.48 eV too high (18%). Some of the measured barriers count from H₂ dissolved in the oxide, which could move that first error by 0.1 eV (6%) either way. Those are all in Si, SiGe, SiC or SiO₂, and no other material's, passivant's or step's energy was checked. r²SCAN's anharmonic X–H stretches were on average 2.6% from 12 measured ones, some of them on free surfaces. That failed our check, as it did no better between like cases than predicting no change. Against 10 measured levels of dangling bonds at Si and SiC under SiO₂, HSE06 was 0.58 eV off on average (28% of the gap). That failed our check, as it did no better between like cases than predicting no change. On Si its +1/0 levels were on average 0.31 eV too low (28%), and its 0/−1 levels 0.13 eV too high (12%). On SiC those of a C adatom over a second-layer C, which may not be the measured centre, were 2.01 eV too high (62%). Against 46 measured levels of main-group defects in bulk crystals, placed in the middle of such stacks' channels, HSE06 gave a value for 43, and was 0.13 eV off on average (7% of the gap). That missed our marks, but beat predicting no change between like cases. Against 24 measured levels of transition metals placed likewise, HSE06 was 0.18 eV off on average (13% of the gap). That passed our check. Against 9 measured levels in insulators, which are less surely assigned, HSE06 gave a value for 7, and was 0.54 eV off on average (8% of the insulator's calculated gap), mostly too low. That missed our marks, but beat predicting no change between like cases. Against 36 measured valence offsets at insulators, HSE06 was 0.73 eV off on average (36% of their size), mostly too low. That missed our marks, but beat predicting no change between like cases. HSE06's isotropic hyperfine couplings were a median of 22% from 9 measured ones. That missed our marks, but beat predicting no change between like cases. This stack's HSE06 barrier for holes from β-Ga₂O₃ into amorphous SiO₂, as a mean over its interfaces, is 0.39 eV (39%) under the median of 3 laboratories' measurements, which span 0.8 eV. A 4×4 k-mesh moved r²SCAN's formation energies of seven defects by up to 0.03 eV (about 1%) in a stack on Si that is 12 Å wide, and a Si vacancy's by 0.18 eV (about 5%) in one of 11 Å. The search for forms had one round unless the method says two, and it can miss a lower one, above all in a glass. After one round, a harder search put some charge over 0.1 eV lower in r²SCAN in 18 of 70 random defects, by 0.55 eV on average (19% of those formation energies) and up to 1.3. After two, a third round did so in 8 of 50 others, by 0.47 eV on average (23% of those formation energies) and up to 1.0. A state with fewer than two unpaired electrons had our DFT code's light search for lower electronic states, and its standard one lowered none of 180 such states. In 139 defects, VASP's r²SCAN levels on the same structures differed by 0.02 eV on average (0.8% of the first layer's HSE06 gap). In 73 cases drawn at random, a wider search from another seed found a passivated form over 0.1 eV lower in r²SCAN for 21, by up to 3.44 eV (74% of its binding energy). In 69 cases, VASP's r²SCAN binding energy on the same structures differed by 0.03 eV on average (0.5%).", "notes": ["The lone interstitial: In HSE06's charge 0 it brings the new bond Si167–F250. In HSE06's charge −1 it brings the new bonds Ga56–O245, Si167–F250 and Si175–O210."], "conventions": "Edges, levels and orbitals count from each functional's own valence edge of β-Ga₂O₃, where that layer comes nearest to the bare defect, though a lone interstitial inside that layer counts from the edge at its own place. A built-in field makes that edge vary with depth, which moves any energy that changes the charge. A binding energy is what it takes to remove the passivant, and a reaction energy is negative where passivation gives energy off. An energy at an edge or at mid-gap has the Fermi level there in β-Ga₂O₃, and each defect in its lowest held charge. Atoms keep their numbers in the clean stack, added ones follow those, and z runs across the layers. Each near atom is at its periodic image nearest the defect, so a bond may cross the cell's edge. An IAO charge is an atom's charge in our DFT code's intrinsic atomic orbitals.", "band_edges_eV": {"HSE06": {"β-Ga₂O₃": {"valence": 0.0, "conduction": 4.19}, "amorphous SiO₂": {"valence": -0.86, "conduction": 6.62}}, "HISS": {"β-Ga₂O₃": {"valence": 0.0, "conduction": 5.35}, "amorphous SiO₂": {"valence": -0.9, "conduction": 7.64}}, "TASK": {"β-Ga₂O₃": {"valence": 0.0, "conduction": 4.22}, "amorphous SiO₂": {"valence": -0.95, "conduction": 7.54}}, "r²SCAN": {"β-Ga₂O₃": {"valence": 0.0, "conduction": 3.02}, "amorphous SiO₂": {"valence": -0.86, "conduction": 5.5}}, "G₀W₀ from HSE06, in the bulk crystal, on HSE06's scale, with no like correction to the defect's levels": {"known_error": "G₀W₀'s edges aren't shown to be better than the hybrids'. It has no vertex terms or vibrations, its gap of Si is 1.41 eV, or 26% over the 1.12 measured at room temperature, and a start from r²SCAN made seven crystals' gaps 6 to 15% narrower.", "β-Ga₂O₃": {"valence": -1.09, "conduction": 4.38}}}, "binding_energy_eV": {"against 2 free F atoms": {"with both in charge +1": {"HSE06": 8.46, "HISS": 8.9, "r²SCAN": 9.08}, "with both in charge 0": {"HSE06": 10.83, "HISS": 11.42, "r²SCAN": 11.31}, "at the valence edge": {"HSE06": 4.73, "HISS": 4.38, "r²SCAN": 6.27}, "at mid-gap": {"HSE06": 8.04, "HISS": 8.21, "r²SCAN": 9.15}, "at the conduction edge": {"HSE06": 10.83, "HISS": 11.42, "r²SCAN": 11.31}}, "against 2 separate atoms of interstitial F, as found at one place 5.7 Å into the amorphous SiO₂": {"at the valence edge, where HSE06 gives that the charge 0": {"HSE06": -0.21, "r²SCAN": 0.78}, "at mid-gap, where HSE06 gives that the charge −1": {"HSE06": 1.98, "r²SCAN": 1.93}}}, "reaction_energy_at_mid-gap_eV": {"exchanging atoms with F₂ molecules": {"HSE06": -6.49, "HISS": -6.91, "r²SCAN": -7.44}, "from 2 HF, giving off H₂": {"HSE06": -0.68, "HISS": -0.83, "r²SCAN": -1.81}}, "effect on the gap of β-Ga₂O₃": {"bare, it has a deep level in the gap; with the passivant, it has a deep level in the gap": ["HSE06", "HISS", "TASK", "r²SCAN"]}, "lowest_held_charges_as_the_Fermi_level_rises_through_that_gap": {"bare": {"HSE06": ["+2", "0"], "HISS": ["+2", "0"], "TASK": ["+2", "0"], "r²SCAN": ["+2", "0"]}, "passivated": {"HSE06": ["+1", "0"], "HISS": ["+1", "0"], "TASK": ["+1", "0"], "r²SCAN": ["+1", "0"]}}, "charge_transition_levels_eV": {"bare": {"+2/+1, which are never the lowest together in HSE06": {"HSE06": 3.74, "HISS": 4.52, "TASK": 3.34, "r²SCAN": 2.81}, "+2/0": {"HSE06": 3.49, "HISS": 4.28, "TASK": 2.92, "r²SCAN": 2.59}, "+1/0, which are never the lowest together in HSE06": {"HSE06": 3.24, "HISS": 4.04, "TASK": 2.49, "r²SCAN": 2.37}}, "passivated": {"+1/0": {"HSE06": 0.88, "HISS": 1.52, "TASK": 0.03, "r²SCAN": 0.14}}}, "agreement_of_the_functionals": {"spread_of_the_binding_energy_at_mid-gap": "1.11 eV, or 14% of HSE06's binding energy", "all_give_the_reaction_with_the_elements_one_sign": true}, "bare_at_mid-gap_in_HSE06": [{"charge": "+2", "net_spin_moment_mu_B": 0, "atoms": [{"atom": "Si165", "bonds_angstrom": {"O189": 1.602, "O235": 1.604, "O227": 1.615, "O187": 1.778}, "bond_angles_degrees": [101.6, 107.7, 108.2, 108.9, 113.4, 116.2], "iao_charge": 1.85, "iao_charge_in_the_clean_stack": 1.83}, {"atom": "Ga46", "bonds_angstrom": {"O108": 1.852, "O113": 1.92, "O142": 1.93, "O102": 2.018, "O129": 2.09}, "iao_charge": 1.14, "iao_charge_in_the_clean_stack": 1.12}, {"atom": "Ga53", "bonds_angstrom": {"O95": 1.834, "O138": 1.843, "O116": 1.919, "O137": 1.943, "O113": 2.234}, "iao_charge": 1.14, "iao_charge_in_the_clean_stack": 1.12}, {"atom": "Ga47", "bonds_angstrom": {"O103": 1.837, "O125": 1.855, "O116": 1.984, "O102": 2.016, "O144": 2.084}, "iao_charge": 1.13, "iao_charge_in_the_clean_stack": 1.12}, {"atom": "Ga59", "bonds_angstrom": {"O149": 1.767, "O141": 1.814, "O137": 1.837, "O224": 2.299}, "bond_angles_degrees": [78.4, 88.3, 107.5, 109.7, 125.2, 149.9], "iao_charge": 1.18, "iao_charge_in_the_clean_stack": 1.16}, {"atom": "O220", "bonds_angstrom": {"Si174": 1.615, "Si182": 1.63}, "bond_angles_degrees": [137.1], "iao_charge": -0.9, "iao_charge_in_the_clean_stack": -0.84}], "distances_across_the_defect_angstrom": {"Ga53–Ga47": 3.4, "Ga46–Ga53": 3.42, "Ga46–Ga47": 3.51, "Si165–Ga46": 4.76, "Si165–Ga53": 5.0, "Si165–Ga47": 5.11}, "new_bonds_angstrom": {"Si165–O187": 1.78}, "broken_bonds_angstrom": {"Ga59–O220": 2.84}, "largest_move_of_a_host_atom_angstrom": {"within 5 Å": 1.49}, "included_correction_for_periodic_images_eV": 0.56}], "passivated_in_HSE06": [{"charge": "+1", "net_spin_moment_mu_B": 1, "atoms": [{"atom": "F250", "bonds_angstrom": {"Ga46": 1.926, "Ga47": 2.086, "Ga53": 2.206}, "bond_angles_degrees": [98.2, 99.7, 101.7], "iao_charge": -0.45}, {"atom": "F251", "bonds_angstrom": {"Si165": 1.575}, "iao_charge": -0.53}, {"atom": "Si165", "bonds_angstrom": {"F251": 1.575, "O189": 1.606, "O235": 1.624, "O227": 1.636}, "bond_angles_degrees": [98.0, 103.4, 110.9, 114.2, 114.2, 115.0], "iao_charge": 1.91, "iao_charge_in_the_clean_stack": 1.83}, {"atom": "Ga46", "bonds_angstrom": {"O108": 1.879, "F250": 1.926, "O102": 1.934, "O142": 2.006, "O113": 2.038, "O129": 2.229}, "iao_charge": 1.16, "iao_charge_in_the_clean_stack": 1.12}, {"atom": "Ga53", "bonds_angstrom": {"O138": 1.868, "O95": 1.912, "O137": 1.936, "O116": 1.975, "O113": 2.087, "F250": 2.206}, "iao_charge": 1.15, "iao_charge_in_the_clean_stack": 1.12}, {"atom": "Ga47", "bonds_angstrom": {"O103": 1.88, "O102": 1.91, "O125": 2.008, "O116": 2.019, "O144": 2.082, "F250": 2.086}, "iao_charge": 1.15, "iao_charge_in_the_clean_stack": 1.12}, {"atom": "O125", "bonds_angstrom": {"Ga47": 2.008, "Ga54": 2.01, "Ga48": 2.081}, "bond_angles_degrees": [97.4, 103.4, 109.7], "iao_charge": -0.36, "iao_charge_in_the_clean_stack": -0.78}, {"atom": "Ga56", "bonds_angstrom": {"O135": 1.809, "O144": 1.819, "O142": 1.833, "O245": 2.08}, "bond_angles_degrees": [95.6, 105.2, 109.0, 111.7, 112.7, 121.0], "iao_charge": 1.16, "iao_charge_in_the_clean_stack": 1.15}], "distances_across_the_defect_angstrom": {"Ga46–Ga47": 3.07, "Ga46–Ga53": 3.21, "Ga53–Ga47": 3.25, "Si165–Ga53": 4.19, "Si165–Ga46": 4.33, "Si165–Ga47": 4.44}, "new_bonds_angstrom": {"Ga46–F250": 1.93, "Ga47–F250": 2.09, "Ga53–F250": 2.21, "Ga56–O245": 2.08, "Ga59–O104": 2.09, "Si165–F251": 1.57}, "broken_bonds_angstrom": {"Ga56–O102": 2.99, "Ga59–O220": 3.84}, "largest_move_of_a_host_atom_angstrom": {"within 5 Å": 1.32, "beyond": 0.58}, "hirshfeld_spins": {"O125": 0.81}, "hyperfine_couplings_MHz": [{"atom": "O125", "isotope": "O-17", "isotropic": -47.0, "principal_values": [-308.8, 83.7, 84.1]}, {"atom": "Ga54", "isotope": "Ga-69", "isotropic": -106.7, "principal_values": [-109.4, -107.4, -103.3]}, {"atom": "Ga47", "isotope": "Ga-69", "isotropic": -88.3, "principal_values": [-90.3, -88.5, -86.0]}, {"atom": "O112", "isotope": "O-17", "isotropic": -19.3, "principal_values": [-55.1, -1.5, -1.2]}], "localised_orbitals": [{"eV": 1.84, "spin": "down", "filling": 0.0, "share_on_the_near_atoms": 0.81, "largest_shares": {"O125": 0.75}}], "included_correction_for_periodic_images_eV": 0.03}, {"charge": "0", "net_spin_moment_mu_B": 0, "atoms": [{"atom": "F250", "bonds_angstrom": {"Ga46": 1.927, "Ga53": 2.109, "Ga47": 2.178}, "bond_angles_degrees": [96.8, 103.2, 106.5], "iao_charge": -0.45}, {"atom": "F251", "bonds_angstrom": {"Si165": 1.569}, "iao_charge": -0.53}, {"atom": "Si165", "bonds_angstrom": {"F251": 1.569, "O189": 1.615, "O227": 1.626, "O235": 1.633}, "bond_angles_degrees": [97.5, 105.6, 111.5, 112.3, 114.3, 114.4], "iao_charge": 1.9, "iao_charge_in_the_clean_stack": 1.83}, {"atom": "Ga46", "bonds_angstrom": {"O108": 1.898, "F250": 1.927, "O142": 1.959, "O113": 1.997, "O102": 2.06, "O129": 2.104}, "iao_charge": 1.16, "iao_charge_in_the_clean_stack": 1.12}, {"atom": "Ga53", "bonds_angstrom": {"O138": 1.873, "O95": 1.918, "O137": 1.923, "O116": 1.959, "F250": 2.109, "O113": 2.121}, "iao_charge": 1.15, "iao_charge_in_the_clean_stack": 1.12}, {"atom": "Ga47", "bonds_angstrom": {"O125": 1.864, "O103": 1.888, "O116": 1.987, "O102": 2.048, "O144": 2.092, "F250": 2.178}, "iao_charge": 1.14, "iao_charge_in_the_clean_stack": 1.12}, {"atom": "Ga59", "bonds_angstrom": {"O149": 1.775, "O137": 1.796, "O141": 1.808, "O104": 2.114}, "bond_angles_degrees": [83.0, 84.7, 113.9, 115.8, 117.4, 128.8], "iao_charge": 1.17, "iao_charge_in_the_clean_stack": 1.16}, {"atom": "O220", "bonds_angstrom": {"Si174": 1.608, "Si182": 1.614}, "bond_angles_degrees": [140.7], "iao_charge": -0.92, "iao_charge_in_the_clean_stack": -0.84}], "distances_across_the_defect_angstrom": {"Ga46–Ga53": 3.17, "Ga53–Ga47": 3.2, "Ga46–Ga47": 3.29, "Si165–Ga53": 4.21, "Si165–Ga46": 4.31, "Si165–Ga47": 4.4}, "new_bonds_angstrom": {"Ga46–F250": 1.93, "Ga47–F250": 2.18, "Ga53–F250": 2.11, "Ga59–O104": 2.11, "Si165–F251": 1.57}, "broken_bonds_angstrom": {"Ga59–O220": 3.79}, "largest_move_of_a_host_atom_angstrom": {"within 5 Å": 1.33}, "included_correction_for_periodic_images_eV": -0.03, "near_atoms_angstrom": {"F250": [0.53, 0.0, -0.77], "F251": [-0.9, -0.01, 1.02], "Si165": [0.12, 0.31, 2.17], "Ga53": [-0.81, 1.24, -1.83], "Ga47": [-0.12, -1.89, -1.64], "O235": [1.09, 1.57, 1.81], "O137": [-2.41, 0.76, -0.89], "Ga46": [2.24, 0.41, -1.58], "O227": [0.97, -1.06, 2.4], "O125": [-1.76, -2.1, -0.77], "O138": [-0.3, 2.76, -0.88], "O116": [-0.95, -0.48, -2.77], "O144": [0.9, -2.94, -0.14], "O142": [3.13, -0.59, -0.16], "O129": [2.31, 2.22, -0.5], "O102": [1.79, -1.47, -2.27], "O113": [1.08, 1.54, -2.75], "Ga56": [2.54, -2.28, -0.52], "Si152": [1.76, 2.83, 1.0], "O189": [-0.97, 0.62, 3.33], "Ga59": [-3.63, 2.07, -0.69], "O95": [-1.79, 2.31, -3.08], "O103": [-3.39, -2.69], "Si174": [-2.54, 0.52, 3.72], "O108": [3.75, 0.89, -2.62], "O149": [-2.97, 3.69, -0.42], "O220": [-3.53, 1.62, 3.07], "O141": [5.27, 1.47, -0.45], "O104": [-4.45, 2.9, -2.45], "Si182": [-5.07, 1.81, 2.66]}}], "higher_forms_with_the_passivant": {"charge 0": {"HSE06": [{"eV_higher": 0.07, "net_spin_moment_mu_B": 0, "new_bonds_angstrom": {"Ga46–F250": 1.92, "Ga47–F250": 2.16, "Ga53–F250": 2.15, "Ga56–O245": 2.16, "Ga59–O104": 2.07, "Si165–F251": 1.57}, "broken_bonds_angstrom": {"Ga56–O102": 2.86, "Ga59–O220": 3.88}}], "r²SCAN": [{"eV_higher": 0.03, "net_spin_moment_mu_B": 0, "new_bonds_angstrom": {"Ga46–F250": 1.92, "Ga47–F250": 2.15, "Ga53–F250": 2.16, "Ga56–O245": 2.15, "Ga59–O104": 2.09, "Si165–F251": 1.57}, "broken_bonds_angstrom": {"Ga56–O102": 2.86, "Ga59–O220": 3.86}}, {"eV_higher": 0.44, "net_spin_moment_mu_B": 0, "new_bonds_angstrom": {"Ga46–F250": 2.08, "Ga47–F250": 2.14, "Ga53–F250": 2.1, "Si165–F251": 1.58}}, {"eV_higher": 0.48, "net_spin_moment_mu_B": 0, "new_bonds_angstrom": {"Ga41–F251": 1.84, "Ga46–F251": 2.12, "O144–Si181": 1.92, "Si165–F250": 1.62}, "broken_bonds_angstrom": {"Ga41–O102": 3.07, "Ga46–O129": 2.47, "Ga47–O144": 3.35, "Ga59–O220": 2.98}}, {"eV_higher": 0.6, "net_spin_moment_mu_B": 0, "new_bonds_angstrom": {"Ga41–F251": 1.81, "Ga59–O104": 2.15, "Si165–F250": 1.61}, "broken_bonds_angstrom": {"Ga41–O102": 3.05, "Ga47–O144": 2.95, "Ga59–O220": 3.77}}, {"eV_higher": 0.91, "net_spin_moment_mu_B": 0, "new_bonds_angstrom": {"Si165–F250": 1.74, "Si165–F251": 1.72}}]}}, "charges_tried_and_not_held_with_the_passivant": {"HSE06": {"+2": "a hole lay in the stack's own filled states, wholly or in part"}, "r²SCAN": {"+2": "a hole lay in the stack's own filled states, wholly or in part"}}, "run_times": ["r²SCAN relaxation in our DFT code (249 atoms): 51 s on 16 vCPUs (AMD EPYC).", "search of the defect's forms with the learned potential PET-MAD, 6 runs (248 to 250 atoms): 311 to 676 s each on 16 vCPUs (AMD EPYC, Intel Xeon).", "r²SCAN single point with a search for lower states in our DFT code (249 atoms): 101 s on 16 vCPUs (AMD EPYC).", "r²SCAN rough single points on the proposed forms in our DFT code, 16 runs (248 to 250 atoms): 53 to 343 s each on 16 vCPUs (AMD EPYC, AMD EPYC 9755, Intel Xeon, Intel Xeon 6975P-C).", "r²SCAN relaxation in our DFT code, 69 runs (248 to 250 atoms): 11 to 43 s each on one H100.", "relaxations with a learned potential, and not DFT, 16 runs (248 to 250 atoms): 6 to 22 s each on one shared H100.", "r²SCAN single point with a search for lower states in our DFT code, 8 runs (248 to 250 atoms): 12 to 16 s each on one H100.", "HSE06 relaxation in our DFT code (249 atoms): 293 s on 16 vCPUs (AMD EPYC).", "HSE06 single point with a search for lower states in our DFT code (249 atoms): 37 s on one H200.", "HSE06 relaxation in our DFT code, 11 runs (248 to 250 atoms): 15 to 55 s each on one H100.", "HSE06 single point with a search for lower states in our DFT code, 8 runs (248 to 250 atoms): 34 to 52 s each on one H100.", "HISS single point with a search for lower states in our DFT code, 6 runs (248 to 250 atoms): 49 to 61 s each on one H100.", "TASK single point with a search for lower states in our DFT code, 5 runs (248 to 250 atoms): 12 to 16 s each on one H100.", "TASK single point with a search for lower states in our DFT code (249 atoms): 143 s on 16 vCPUs (AMD EPYC)."]}